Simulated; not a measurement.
{"formula": "NaEuPd2Sn4", "space_group": "Amm2", "property": "magnetic ground state among collinear orders", "method": {"name": "r²SCAN", "program": "dft", "known_error": "On compounds whose moments are Eu's in our tests, it told rightly whether a magnet has a net moment or is an antiferromagnet in 40 of 65, gave a net moment to 25 of the 51 antiferromagnets, and gave moments to all 6 that have no magnetic order. Its competing phases and elements may have used any of our builds. Put on one zero, their energies agreed within 0.13 meV per atom in nine of ten, but about one magnetic run in fifty ended in another state."}, "notes": ["The moments are spins alone, and a site's is that within a sphere whose radius is about 0.4 of its atom's shortest bond.", "The values with spin–orbit coupling rest on a further run, with no atom moved and the spins started along c. All the others leave it out.", "The polarisation is averaged over about 0.1 eV.", "Eu's filled 4f levels lie too high, and can add states of one spin at the Fermi level, so the polarisation may be far too large.", "r²SCAN puts Eu's filled 4f levels too high, which narrows the gap of a compound of divalent Eu or closes it, and its volume can be 5% too small.", "r²SCAN can choose the wrong magnetic order in a metal."], "caution": "Some of these results are doubtful; see the notes after them.", "structure": {"cell": {"a": 7.434, "b": 4.473, "c": 11.232}, "sites": [["Na", "2a", 0, 0, 0], ["Eu", "2b", 0.5, 0, 0.131], ["Pd", "2a", 0, 0, 0.2704], ["Pd", "2b", 0.5, 0, 0.8569], ["Sn", "4c", 0.2007, 0, 0.7109], ["Sn", "4c", 0.2945, 0, 0.4225]], "relaxed_in": "r²SCAN", "starting_structure": "a calculated one from the Open Quantum Materials Database"}, "values": {"magnetic_order": "ferromagnetic", "kind_of_order_is_decided_in_this_method": false, "net_moment_μB_per_formula_unit": 7.0, "magnetisation_T": 0.44, "site_moments_μB": {"Eu": 6.81}, "spin_polarisation_at_fermi_level_percent": 20, "with_spin_orbit": {"sizes_of_spin_moments_μB": {"Eu": 6.77}, "net_spin_moment_μB_per_formula_unit": 6.94}, "without_it_on_the_same_k_points": {"sizes_of_spin_moments_μB": {"Eu": 6.8}, "net_spin_moment_μB_per_formula_unit": 6.97}, "list_of_orders": [{"order": "spins opposed in none of the Eu–Eu pairs at 4.45 Å, all at 6.08 Å and none at 7.44 Å", "energy_meV_per_magnetic_atom": -1.2}, {"order": "spins opposed in none of the Eu–Eu pairs at 4.45 Å, none at 6.08 Å and all at 7.44 Å", "energy_meV_per_magnetic_atom": -1.2}, {"order": "spins opposed in all of the Eu–Eu pairs at 4.45 Å, half at 6.08 Å and all at 7.44 Å", "energy_meV_per_magnetic_atom": -1.1}, {"order": "spins opposed in all of the Eu–Eu pairs at 4.45 Å, half at 6.08 Å and none at 7.44 Å", "energy_meV_per_magnetic_atom": -0.1}, {"order": "parallel spins", "energy_meV_per_magnetic_atom": 0}]}, "ground_state": {"method": "r²SCAN", "program": "dft", "energy_above_hull_meV_per_atom": 0}, "notes_on_the_results": {"notes": ["By their coarse meshes of k-points, the list's energies can be several meV off.", "The magnetic order is undecided, since the lowest states are too close to rank with confidence. One of them has opposed spins and no net moment, and the values are for another.", "No state is clearly lower than this one, of those found from six collinear starts. The list's distances and energies, per Eu, are from rougher runs with fewer k-points, on the structure relaxed from parallel spins. With the two compared states relaxed and with the full k-points, the best other state lies 0.1 meV per Eu lower. That is so slight that parallel spins are shown by convention. The list leaves out further states, from +1.0 up.", "Spin–orbit coupling takes the ground state's density of states at the Fermi level from 0.43 to 0.56 per eV per atom."]}}